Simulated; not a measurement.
{"formula": "EuCo2Al9", "space_group": "P6/mmm", "property": "a calculation that gave no result", "of": {"calculation": "a search for hops in a learned potential", "settings": {"ion": "Al", "by": "vacancy"}}, "method": {"name": "a search for hops in a learned potential, for the crystal as relaxed in r²SCAN", "program": "UPET 0.3.1, and the DFT code"}, "notes": ["The remaining notes are on the crystal's structure and ground state.", "r²SCAN puts Eu's filled 4f levels too high, which narrows the gap of a compound of divalent Eu or closes it, and its volume can be 5% too small.", "r²SCAN can choose the wrong magnetic order in a metal."], "caution": "The crystal's structure or ground state is in some doubt; see the notes after the results.", "structure": {"cell": {"a": 7.818, "c": 3.882}, "sites": [["Eu", "1a", 0, 0, 0], ["Co", "2c", "1/3", "2/3", 0], ["Al", "3f", 0.5, 0, 0], ["Al", "6m", 0.2141, 0.4282, 0.5]], "relaxed_in": "r²SCAN", "starting_structure": "a measured one from the Crystallography Open Database"}, "ground_state": {"method": "r²SCAN", "program": "dft", "energy_above_hull_meV_per_atom": 0, "magnetic_order": "ferromagnetic", "kind_of_order_is_decided_in_this_method": false}, "notes_on_the_results": {"notes": ["No barrier is given for Al by vacancies, since the lowest path that was found between Al's own sites needs a hop of 2.80 Å, while Co's lie 2.26 Å from them, so that a cycle of jumps through those, which isn't tried, may be lower. So DFT had no sound path to calculate. The search ran in the learned potential PET-OMat, in a supercell of 72 atoms that repeats every 11.0 Å, with the crystal's lattice held. The vacancy and its saddles were then relaxed again in a cell of 288 atoms (17.5 Å), whose energies are given. The vacancy is lowest at Al2. It is as low at Al1. Energies are counted from the vacancy's lowest form. The vacancy's lowest hops are one from Al2 to Al1, of 2.80 Å, with its saddle at 0.76 eV; one from Al2 to Al2, of 2.80 Å along a, at 0.79 eV. Of 7 candidate hops, 2 were followed to a saddle. As the potential relaxes them, without DFT, the hops that it followed to a saddle cross the crystal in all three directions at 0.76 eV, which fails a check and may be far off. That figure doesn't count as a value. Every barrier, place, length and energy here, but the perfect crystal's, comes from structures that the learned potential relaxed and DFT didn't. Within one search, any second potential only recalculates the energies, with no atom moved, and its figures aren't given here.", "The remaining notes are on the crystal's structure and ground state.", "The magnetic order is undecided, since the lowest states are too close to rank with confidence."]}, "run_times": {"this_calculation": ["The learned potential PET-OMat, relaxations and nudged elastic bands for a vacancy's hops, then single points of the smaller cell in MACE-MPA-0 (71 atoms, at least 2 paths, minima and saddles relaxed again with 287 atoms): 1.9 min on 16 vCPUs (AMD EPYC)."]}}